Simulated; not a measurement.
{"step": "HF* + O* → OH* + F*", "face": "Co(0001)", "about": "Part of a network of reactions for the thermal atomic layer deposition of Co on itself. The slab was cut from the crystal at rev-vdW-DF2's lattice (a = 2.478, c = 4.003 Å), and is 6.0 Å thick, with its lowest 50% of atoms held. It's a magnet in rev-vdW-DF2, with up to 1.7 μB on an atom, and the learned potentials that proposed its structures take no spin. In rev-vdW-DF2's tests of this slab with Cl, CO and an adatom, a finer k-mesh than the energies' moved an energy of adsorption by up to 0.02 eV (1.2%), a wider cell (where the site was the same) by 0.01 eV (0.7%), and more held layers by 0.02 eV (0.9%), where the percentages are of those energies' mean size. r²SCAN+rVV10 makes the clean slab a stronger magnet than rev-vdW-DF2 does (1.80 μB an atom against 1.67), and can stand apart on it: counted from CH₄ and H₂, it puts a C atom 0.67 eV higher, against at most 0.13 on the pure metals without spin.", "method": "Plane-wave PAW DFT in our DFT code. rev-vdW-DF2 made the structures and vibrations, from starts that learned potentials proposed, and r²SCAN+rVV10, optB88-vdW and RPBE are single points on those structures. optB88-vdW is close kin to rev-vdW-DF2, so their agreement shows little, and RPBE has no dispersion, so it binds large fragments too weakly. A star marks what is adsorbed. Each fragment is alone in its cell on a clean face, where a film that grows is crowded and rough. Energies are electronic, with no zero-point energy unless they say so. The slab is Co64, with its lowest 32 atoms held, in a cell of 0.85 nm² by 22.5 Å, with a dipole correction. Its k-mesh is 2×2 shifted for structures and 3×3 shifted for energies, which are extrapolated from a Gaussian smearing of 0.2 eV. Each energy had a search for lower electronic states. rev-vdW-DF2's also tested for a magnet, and the other methods have spin only where it found one. Wavenumbers are with the slab held still, so by the reduced mass the stretch of a bond to one of its atoms is too low, by up to about half where that atom is much the lighter. Reactants and products are each at their lowest found, and apart, from runs that aren't among those timed here. Atoms count as bonded within 1.22 times the sum of their covalent radii plus 0.1 Å, and hollows of different stacking aren't told apart.", "search": "The learned potential PET-MAD began 18 scans and 40 guesses with the bonds half made, and refined the lowest, which it also tried at 24 other places. Another learned potential climbed from 32 copies of the lowest tops. DFT tried 3 of the lowest paths, and a lower one may exist. Moves between sites and conformers are taken to be faster than the step. One calculator jumped between all these structures, which is the likely cause of any warning on its trajectory's energy.", "known_errors": ["Against 15 barriers of small molecules on Ru, Rh, Ir and NiAl, derived from measurements (three are those of functionals that match molecular beams, one of them RPBE), the mean absolute error was 0.41 eV (46% of the mean size) in rev-vdW-DF2, 0.50 (55%) in r²SCAN+rVV10, 0.35 (39%) in optB88-vdW and 0.16 (18%) in RPBE. On average rev-vdW-DF2 put the 7 from the gas 0.56 eV (77%) too low, the 5 splittings on the surface 0.29 eV (31%) too low and the 3 recombinations 0.28 eV (22%) too high. In rev-vdW-DF2, 29 differences between them of over 0.2 eV (0.87 on average) were 58% off, and 86% had the right sign. So rev-vdW-DF2 missed our pass mark (0.2 eV and 25%, with differences under 50% off and 85% right in sign). RPBE met it. Trends between faces are barely tested. No measured case had a halogen, a precursor or a large ligand, or was on Mo or a silicide.", "A random 162 steps were searched again on PET-MAD alone, about three times as hard and from another seed. In rev-vdW-DF2 its top was over 0.1 eV lower (about 14% of a typical barrier) in 24, and that much higher in 11. Only 10 of the lower ones were converged saddles that lead to the products, and those were at most 0.5 eV lower.", "As a test of the program alone, VASP made r²SCAN+rVV10 single points on the same structures for 1099 steps of smaller fragments without spin. Its barriers differed from our DFT code's by a mean 0.004 eV (0.6% of their mean size), and by at most 0.03."], "outcome": "The top is a saddle that was converged on DFT's forces, with a negative curvature along its mode. DFT relaxations from its two sides gave the structures before and after it. Those could stop at 0.05 eV/Å, so either may be a shelf and no true minimum.", "top_above_the_reactants_eV": {"rev-vdW-DF2": -0.16, "r²SCAN+rVV10": -0.4, "optB88-vdW": -0.16, "RPBE": 0.11, "range": "0.51 eV, 246% of their mean size (0.24 eV without RPBE)"}, "reaction_energy_eV": {"rev-vdW-DF2": -0.58, "r²SCAN+rVV10": -1.21, "optB88-vdW": -0.62, "RPBE": -0.29, "range": "0.92 eV, 136% of their mean size (0.63 eV without RPBE)", "signs": "agree"}, "rates": {"about": "By transition-state theory, at kT/h over the highest in free energy of the top and the two sides, with no tunnelling, diffusion or count of equivalent paths. Where two fragments meet, a constant is per site, and is to be multiplied by both coverages. The adsorbate's atoms vibrate harmonically on a rigid slab, with imaginary modes and those under 50 cm⁻¹ raised to that, which understates the entropy of what is loosely bound.", "°C": [200, 300, 400], "forward": {"rev-vdW-DF2_zero_point_change_to_the_top_eV": -0.05, "rev-vdW-DF2_prefactor_over_the_top_at_300_°C_per_s": "1.3e+11", "log10_rate_constant_per_s": {"rev-vdW-DF2": [13.0, 12.9, 12.6], "r²SCAN+rVV10": [13.0, 13.1, 13.1], "optB88-vdW": [13.0, 13.0, 12.6], "RPBE": [10.5, 10.6, 10.6], "range": [2.5, 2.5, 2.5], "range_without_RPBE": [0.0, 0.2, 0.5]}}, "backward": {"rev-vdW-DF2_zero_point_change_to_the_top_eV": -0.11, "rev-vdW-DF2_prefactor_over_the_top_at_300_°C_per_s": "5.8e+12", "log10_rate_constant_per_s": {"rev-vdW-DF2": [9.0, 10.0, 10.4], "r²SCAN+rVV10": [2.3, 4.6, 6.2], "optB88-vdW": [8.6, 9.7, 10.2], "RPBE": [9.7, 10.2, 10.6], "range": [7.4, 5.6, 4.4], "range_without_RPBE": [6.7, 5.4, 4.2]}}}, "in_rev-vdW-DF2": {"apart": {"HF*": "no bond to the slab", "O*": "O to 3 Co", "F*": "F to 3 Co", "OH*": "O to 3 Co"}, "along_the_path": {"before": {"eV_against_the_top_on_the_structures_mesh": -0.1, "parting_F1–H2_Å": 0.98, "forming_H2–O3_Å": 1.62, "bonded": "O to 3 Co"}, "top": {"eV_against_the_top_on_the_structures_mesh": 0.0, "parting_F1–H2_Å": 1.21, "forming_H2–O3_Å": 1.18, "bonded": "F to 1 Co; O to 3 Co"}, "after": {"eV_against_the_top_on_the_structures_mesh": -0.1, "parting_F1–H2_Å": 2.49, "forming_H2–O3_Å": 0.98, "bonded": "F to 1 Co; O to 3 Co"}}, "at_the_top": {"bonds_to_the_slab_Å": {"F1–Co(s)": [2.02], "O3–Co(s)": [1.93, 1.93, 1.99]}, "own_bonds_Å": {"F1–H2": 1.21, "H2–O3": 1.18}, "bader_charge_e": -1.15, "bader_charges_e": {"F1": -0.71, "H2": 0.65, "O3": -1.09}, "work_function_eV": {"clean": 5.21, "with_it": 5.51}, "d_band_centre_of_the_bonded_atoms_when_clean_eV": -1.39, "moment_of_the_cell_μB": {"clean": 106.89, "with_it": 107.18}, "largest_move_of_a_slab_atom_Å": 0.14, "wavenumbers_cm-1": "612i 86 185 304 371 511 625 1105 1371", "structure_Å": "F1 0.00 0.00 2.09; H2 1.04 -0.59 1.90; O3 1.92 -1.10 1.30; Co(s) -0.47 0.28 0.14; Co(s) 0.76 -1.95 0.01; Co(s) 3.30 -1.90 0.12; Co(s) 2.08 0.32 0.01"}}, "notes": ["In rev-vdW-DF2, r²SCAN+rVV10, optB88-vdW the top lies below the reactants or the products, so the barrier is only the rise to the higher of those."], "notes_on_the_results": {"doubts": ["The minimum just before the top, with the reactants side by side, lies 0.26 eV below them apart, so the barrier from there is that much higher."]}, "run_times": ["a search for a fragment's poses with the learned potential PET-MAD (66 atoms): 105 s on 16 vCPUs (AMD EPYC).", "a search for a step's saddles with the learned potential PET-MAD (67 atoms): 738 s on 16 vCPUs (Intel Xeon).", "rev-vdW-DF2 search for a saddle and its ends in our DFT code, with the learned potential PET-MAD choosing the steps, 2 runs (67 atoms): 506 to 1,068 s each on 16 vCPUs (AMD EPYC, Intel Xeon).", "rev-vdW-DF2 relaxation of a slab in our DFT code (64 atoms): 82 s on 16 vCPUs (Intel Xeon).", "rev-vdW-DF2 single point on a slab in our DFT code, with a search for lower electronic states, 3 runs (64 to 67 atoms): 138 to 294 s each on 16 vCPUs (Intel Xeon).", "r²SCAN+rVV10 single point on a slab in our DFT code, with a search for lower electronic states, 2 runs (64 to 67 atoms): 241 to 903 s each on 16 vCPUs (AMD EPYC, Intel Xeon).", "optB88-vdW single point on a slab in our DFT code, with a search for lower electronic states, 2 runs (64 to 67 atoms): 211 to 277 s each on 16 vCPUs (Intel Xeon).", "RPBE single point on a slab in our DFT code, with a search for lower electronic states, 2 runs (64 to 67 atoms): 124 to 198 s each on 16 vCPUs (AMD EPYC).", "searches for saddles and their ends with a learned potential, and not DFT (67 atoms): 12 s on one shared H100.", "rev-vdW-DF2 force constants of an adsorbate by finite differences in our DFT code (67 atoms): 270 s on 16 vCPUs (AMD EPYC)."]}